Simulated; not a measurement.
{"formula": "BaTe2", "space_group": "I4/mcm", "property": "band gap", "method": {"name": "HSE06, without phonons or spin–orbit coupling, but for the values that name the coupling", "program": "dft", "known_error": "In our tests on 150 semiconductors to which it gave 1 to 4 eV, HSE06 missed the measured gap by 0.3 eV on average, and was up to about 1 eV too narrow in ionic ones."}, "notes": ["HSE06's band edges were sought on its k-mesh, at points where the ground state's bands lie at or near their edges, and where its own levels pointed to a narrower gap. So a place that symmetry doesn't fix is usually taken from those bands, and is only rough.", "The change that spin–orbit coupling makes to the gap is from HSE06 made self-consistent with it.", "In our tests on 16 gaps under 4 eV, HSE06 with the coupling was 0.2 eV narrower than measured on average, and it can be 1 eV narrower in an ionic crystal.", "Coordinates of k are in the reciprocal axes of the conventional cell."], "caution": "The crystal's structure or ground state is in some doubt; see the notes after the results.", "structure": {"cell": {"a": 7.204, "c": 8.925}, "sites": [["Ba", "4a", 0, 0, 0.25], ["Te", "8h", 0.1368, 0.6368, 0]], "relaxed_in": "r²SCAN+rVV10", "starting_structure": "a calculated one from the Materials Project"}, "values": {"band_gap_eV": 1.12, "gap_type": "indirect", "valence_top_at": "zone-boundary point k = (0, 0, 1)", "conduction_bottom_at": "near k = (0.28, 0.28, 0)", "least_direct_gap_eV": 1.95, "least_direct_gap_at": "near k = (0.23, 0.23, 0)", "band_gap_with_spin_orbit_eV": 1.06, "least_direct_gap_with_spin_orbit_eV": 1.86}, "ground_state": {"method": "r²SCAN+rVV10", "program": "dft", "energy_above_hull_meV_per_atom": 0, "band_gap_eV": 0.73, "band_gap_with_spin_orbit_eV": 0.68, "magnetic_order": "none"}, "notes_on_the_results": {"notes": ["The remaining notes are on the crystal's structure and ground state.", "Learned potentials relaxed some other structures of this formula and put them higher, and DFT didn't calculate them, so one may still be lower."]}, "run_times": {"this_property": ["HSE06 single point with band energies, 2 runs (6 atoms): 12 s (16 k-points, bands at 2 k-points) and 45 s (75 k-points, bands at 5 k-points) on 16 vCPUs (AMD EPYC).", "HSE06+SOC single point with band energies (6 atoms, 16 k-points, bands at 2 k-points): 68 s on 16 vCPUs (AMD EPYC).", "Together these used 33 vCPU-minutes."]}}